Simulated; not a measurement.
{"formula": "Ni3B7O13Cl", "space_group": "F-43c", "property": "electric field gradients and quadrupole couplings", "method": {"name": "r²SCAN+U (U = 2.4 eV on Ni)", "program": "our DFT code", "known_error": "In our tests on 74 crystals, none a known magnet or with a U, 83 quadrupole couplings lay typically 10% from the measured ones, but small ones can be far off, and in four salts with nearly degenerate d orbitals Fe's Mössbauer splittings were mostly 1.6 to 3 times too large."}, "notes": ["The gradients are for atoms at rest. Vzz is the tensor's principal value of largest size. A coupling is the size of eQVzz/h, for the isotope's tabulated quadrupole moment Q (Stone, IAEA, INDC(NDS)-0833, 2021). A site's number counts its element's sites in the structure's order.", "The gradient at Ni is less sure than the known error says. In our repeats of gradients over 0.3 × 10²¹ V/m² that passed our other checks, our DFT code's and VASP's sizes differed by over a quarter at 17 of 48 sites of Ni and 12 of 44 of Ir, against 4% of all others.", "The gradients are those of the magnetic state, whose order, uneven filling of the orbitals or slight distortion can give a site a gradient or an asymmetry that the structure's symmetry forbids. Where it makes a site's atoms differ, the largest is given. An NQR line leaves out the hyperfine field of that order, which would split it.", "The remaining notes are on the crystal's structure and ground state.", "In our tests on oxides of divalent Mn or Ni, the gap in r²SCAN with a U was mostly too narrow, by up to 1.8 eV.", "r²SCAN+U can choose the wrong magnetic order, or give one to a crystal that really has none."], "caution": "The crystal's structure or ground state is in some doubt; see the notes after the results.", "structure": {"cell": {"a": 11.988}, "sites": [["Ni", "24c", 0, 0.25, 0.25], ["B", "24d", 0.25, 0, 0], ["B", "32e", 0.0805, 0.0805, 0.0805], ["O", "8a", 0, 0, 0], ["O", "96h", 0.0182, 0.0984, 0.1803], ["Cl", "8b", 0.25, 0.25, 0.25]], "relaxed_in": "r²SCAN+U (U = 2.4 eV on Ni)", "starting_structure": "a calculated one from the Materials Cloud three-dimensional crystals database, as copied in the data set Massive Atomic Diversity"}, "values": {"sites": {"Ni": {"Vzz_1e21_V_per_m2": 14.7, "asymmetry": 0.0, "isotope": "61Ni", "quadrupole_coupling_size_MHz": 57.5, "highest_NQR_line_MHz": 28.7}, "B1": {"Vzz_1e21_V_per_m2": -0.04, "asymmetry": 0.0, "Vzz_axis": "along ⟨100⟩", "isotope": "11B", "quadrupole_coupling_size_MHz": 0.039, "highest_NQR_line_MHz": 0.019}, "B2": {"Vzz_1e21_V_per_m2": 1.36, "asymmetry": 0.0, "Vzz_axis": "along ⟨111⟩", "isotope": "11B", "quadrupole_coupling_size_MHz": 1.33, "highest_NQR_line_MHz": 0.666}, "O1": {"Vzz_1e21_V_per_m2": 0.0}, "O2": {"Vzz_1e21_V_per_m2": -10.4, "asymmetry": 0.4, "isotope": "17O", "quadrupole_coupling_size_MHz": 6.46, "highest_NQR_line_MHz": 1.88}, "Cl": {"Vzz_1e21_V_per_m2": -0.02, "asymmetry": 0.0, "isotope": "35Cl", "quadrupole_coupling_size_MHz": 0.04, "highest_NQR_line_MHz": 0.02}}}, "ground_state": {"method": "r²SCAN+U", "program": "our DFT code", "energy_above_hull_meV_per_atom": 13, "magnetic_order": "antiferromagnetic"}, "notes_on_the_results": {"notes": ["By Löwdin's projections, B1's p orbital along the axis of Vzz holds 0.57 electrons, and the two across it 0.59 each on average; B2's p orbital along the axis of Vzz holds 0.56 electrons, and the two across it 0.60 each on average. These counts move charge from anions to cations, so they compare only between sites with like neighbours, and to about 0.03 electron. In our tests an imbalance of under 0.2 electron followed the gradient poorly.", "The remaining notes are on the crystal's structure and ground state.", "The crystal lies 13 meV per atom above another structure of this formula, in space group Pca2_1.", "The electrons with a U may settle in several states, and this is the lowest that a search found in this cell."]}, "run_times": {"this_property": ["Our DFT code, r²SCAN+U single point with electric field gradients (48 atoms, 5×5×5 k-mesh, spin-polarised): 82 s on 16 vCPUs (AMD EPYC).", "Our DFT code, r²SCAN+U single point (48 atoms, 5×5×5 k-mesh, spin-polarised): 1.8 min on 16 vCPUs (AMD EPYC).", "Together these used 51 vCPU-minutes."]}}